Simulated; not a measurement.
{"formula": "Ti2Ni3Sn2", "space_group": "R3m", "property": "relaxed structure and formation energy", "method": {"name": "r²SCAN", "program": "dft", "known_error": "On alloys and other crystals with few anions or none in our tests, it missed measured formation enthalpies by 0.05 eV per atom and volumes by 1.5% on average. Its competing phases and elements may have used any of our builds. Put on one zero, their energies agreed within 0.13 meV per atom in nine of ten, but about one magnetic run in fifty ended in another state."}, "notes": ["A learned potential took the relaxation's first steps, and DFT finished it. No distortion of lower symmetry was looked for, except any that an order of spins or orbitals brings, so the crystal may be unstable against one.", "The values with spin–orbit coupling rest on a further run, with no atom moved. All the others leave it out.", "The hull is built from a list of measured and predicted phases of these elements, in the same method. Most of those were relaxed by a learned potential and then loosely by DFT, which in a few left the potential's cell as it was.", "In our tests the cohesive energies of 22 transition metals missed by 0.4 eV per atom on average, and a compound carries its elements' errors in proportion.", "The states at the Fermi level are averaged over about 0.1 eV.", "A label such as Ti1 counts that element's sites, in the structure's order.", "The formation energy is relative to ω-Ti (lower in r²SCAN than its usual form), ferromagnetic fcc Ni and grey Sn.", "Our list of phases has no other structure of this formula, so none was compared.", "r²SCAN puts grey tin, the reference for Sn, about 0.1 eV per atom too far below white tin, the metal (against the real difference in Mehl et al., arXiv:2010.07168). So a metal's formation energy can be about 0.1 eV too high for each Sn atom, as our fit to measured intermetallics also finds, with a wide scatter. That changes its energy above the hull only where elemental Sn is a competing phase."], "structure": {"cell": {"a": 4.239, "c": 20.736}, "sites": [["Ti", "3a", 0, 0, 0], ["Ti", "3a", 0, 0, 0.4948], ["Ni", "3a", 0, 0, 0.1229], ["Ni", "3a", 0, 0, 0.6223], ["Ni", "3a", 0, 0, 0.873], ["Sn", "3a", 0, 0, 0.2508], ["Sn", "3a", 0, 0, 0.7452]], "relaxed_in": "r²SCAN", "before_relaxation": {"source": "a guess, made by putting other elements into another crystal's structure, and relaxing or resizing it with learned potentials", "space_group": "R3m", "cell": {"a": 4.244, "c": 20.707}, "sites": [["Ti", "3a", 0, 0, 0], ["Ti", "3a", 0, 0, 0.4942], ["Ni", "3a", 0, 0, 0.122], ["Ni", "3a", 0, 0, 0.6216], ["Ni", "3a", 0, 0, 0.8733], ["Sn", "3a", 0, 0, 0.2503], ["Sn", "3a", 0, 0, 0.745]]}}, "values": {"formation_energy_eV_per_atom": -0.457, "energy_above_hull_meV_per_atom": 68, "cohesive_energy_eV_per_atom": 4.72, "band_gap_eV": 0.0, "states_at_fermi_level_per_eV_per_atom": 0.49, "unenhanced_sommerfeld_coefficient_mJ_per_K2_per_mol_of_atoms": 1.15, "density_g_per_cm3": 7.86, "volume_Å3_per_atom": 15.37, "magnetic_order": "none", "formation_energy_with_spin_orbit_eV_per_atom": -0.457, "band_gap_with_spin_orbit_eV": 0.0, "states_at_fermi_level_with_spin_orbit_per_eV_per_atom": 0.49, "dimensions_of_bonding": 3, "is_polar": true, "nearest_neighbours_Å": {"Ni–Sn": 2.55, "Ti–Ni": 2.55}, "neighbours": {"Ti1": "5 Ni (1 at 2.55, 3 at 2.61 and 1 at 2.63 Å) and 6 Sn (3 at 2.94 and 3 at 2.99 Å)", "Ti2": "7 Ni (3 at 2.58, 3 at 2.62 and 1 at 2.64 Å) and 6 Sn (3 at 2.99 and 3 at 3.07 Å)", "Ni1": "4 Ti (1 at 2.55 and 3 at 2.58 Å), 4 Sn (3 at 2.61 and 1 at 2.65 Å) and 3 Ni at 3.00 Å", "Ni2": "4 Sn (1 at 2.55 and 3 at 2.57 Å), 4 Ti (3 at 2.61 and 1 at 2.64 Å) and 3 Ni at 2.99 Å", "Ni3": "4 Sn (3 at 2.62 and 1 at 2.65 Å), 4 Ti (3 at 2.62 and 1 at 2.63 Å) and 6 Ni (3 at 2.99 and 3 at 3.00 Å)", "Sn1": "7 Ni (3 at 2.57, 3 at 2.62 and 1 at 2.65 Å) and 6 Ti (3 at 2.99 and 3 at 3.07 Å)", "Sn2": "5 Ni (1 at 2.55, 3 at 2.61 and 1 at 2.65 Å) and 6 Ti (3 at 2.94 and 3 at 2.99 Å)"}, "lowest_mixture_of_other_formulas": [{"formula": "TiNiSn", "space_group": "F-43m", "share_of_atoms": 0.723, "formation_energy_eV_per_atom": -0.581, "structure_is_from": "the Materials Project"}, {"formula": "TiNi3", "space_group": "P6_3/mmc", "share_of_atoms": 0.179, "formation_energy_eV_per_atom": -0.465, "structure_is_from": "the Materials Project"}, {"formula": "Ni6Sn5", "space_group": "C2/c", "share_of_atoms": 0.098, "formation_energy_eV_per_atom": -0.226, "structure_is_from": "our own calculations"}], "energy_above_that_mixture_meV_per_atom": 68}, "notes_on_the_results": {"notes": ["The relaxed crystal is itself among the listed phases, one built by analogy with a form of Ti₂Co₃Sn₂.", "No lower state came from starting with parallel or opposed spins."]}, "run_times": {"relaxation_and_ground_state": ["The learned potential PET-OMat, first guess at the structure, which DFT may not use (7 atoms): 9 s on 4 vCPUs (AMD EPYC).", "r²SCAN single point, 8 runs: from 8 s (7 atoms, 338 k-points, light settings) to 30 s (14 atoms, 169 k-points, spin-polarised, light settings) on 4 vCPUs (AMD EPYC), summing to 2.0 min.", "r²SCAN single point, 2 runs (14 atoms, 196 k-points, spin-polarised, light settings): 23 to 28 s each on 16 vCPUs (AMD EPYC).", "r²SCAN relaxation (7 atoms, 392 k-points, 5 steps): 18 s on 4 vCPUs (AMD EPYC).", "r²SCAN single point with band energies (7 atoms, 500 k-points, bands at 213 k-points): 27 s on 4 vCPUs (AMD EPYC).", "r²SCAN single point with density of states (7 atoms, 196 k-points, 1,568-point k-mesh for the density of states): 19 s on 4 vCPUs (AMD EPYC).", "r²SCAN+SOC single point with density of states (7 atoms, 196 k-points, 1,568-point k-mesh for the density of states): 21 s on 16 vCPUs (AMD EPYC).", "Together these used 32 vCPU-minutes."]}}